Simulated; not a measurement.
{"formula": "MgIrGe", "space_group": "P-62m", "property": "Bader charges", "method": {"name": "r²SCAN, with Bader's analysis of the density", "program": "our DFT code", "known_error": "In our tests on over 100 crystals, our DFT code's and VASP's mean charges of an element differed by 0.01 e in the median, and by about 0.3 e at most, in perchlorates, where our DFT code's match a calculation with all the electrons."}, "notes": ["Sites are numbered by element in the order of the structure's list, and are given only where an element's atoms differ by 0.05 e or more.", "A Bader charge is not an oxidation state: in a salt it's usually smaller, and in an alloy it also counts how the atoms share the space.", "Our own script averages the atoms' charges, and gives any maximum of the density on a bond between two like atoms of a non-metal or metalloid to those atoms.", "Electrons between the atoms, as in an electride, count as an atom's unless the density has a maximum there.", "The values leave out spin–orbit coupling."], "caution": "The crystal's structure or ground state is in some doubt; see the notes after the results.", "values": {"mean_charges_e": {"Mg": 1.65, "Ir": -1.28, "Ge": -0.36}, "charges_of_unlike_sites_e": {"Ge1": 0.17, "Ge2": -0.63}, "mean_basin_volumes_Å3": {"Mg": 5.5, "Ir": 23.7, "Ge": 18.5}}, "structure": {"cell": {"a": 6.585, "c": 3.81}, "sites": [["Mg", "3f", 0.4109, 0, 0], ["Ir", "3g", 0.7457, 0, 0.5], ["Ge", "1a", 0, 0, 0], ["Ge", "2d", "1/3", "2/3", 0.5]], "relaxed_in": "r²SCAN", "starting_structure": "a calculated one from the Alexandria database"}, "ground_state": {"method": "r²SCAN", "program": "our DFT code", "energy_above_hull_meV_per_atom": 63, "magnetic_order": "none"}, "notes_on_the_results": {"notes": ["The remaining notes are on the crystal's structure and ground state.", "The crystal lies 63 meV per atom above another structure of this formula, one from OQMD in space group Pnma."]}, "run_times": {"this_property": ["Our DFT code, r²SCAN single point with Bader charges (9 atoms, 832 k-points): 37 s on 4 vCPUs (Intel Xeon)."]}}